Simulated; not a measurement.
{"about": "The threshold displacement energy is the least kinetic energy that one atom of a crystal has to be given for a defect to be left behind. It decides which ions and electrons damage the crystal in plasma etching, ion implantation and electron microscopy, and it depends strongly on the direction of the kick.", "case": "As, bonded to 4 Al, in AlAs (zinc blende structure), kicked in one direction (random direction 4, along [1 0.08 0.09], 55° from pointing at a bonded neighbour)", "series": ["Displacing As, bonded to 4 Al, in AlAs (zinc blende structure), as the kick's direction (indexed in cubic axes) changes", "Displacing an atom X, bonded to 4 A, in crystals AX of the zinc blende structure, with the kick's direction fixed (random direction 4, along [1 0.08 0.09], 55° from pointing at a bonded neighbour), as the crystal changes"], "method": "Born–Oppenheimer molecular dynamics in r²SCAN, in VASP (plane waves to 300 eV, the PAW files Al, As, one mean-value k-point, no spin, and Gaussian smearing of 0.1 eV), in a cell of 144 atoms at the lattice constants of r²SCAN. One atom of the relaxed crystal is given the kick, and our own velocity Verlet integrator moves the atoms on VASP's forces. Friction on the half of the atoms that lie farthest from the kick stands in for the rest of the crystal. A trajectory ends once every atom is back on a site of its own element, though not necessarily its first one, or once the damage has stopped changing. What is left is then relaxed, and counts as damage if an atom is still out of place and the cell lies over 0.5 eV above the perfect one. The kick is raised in strides of 20%, or more while no atom gets far, and the first stride that leaves damage is halved. Where an atom first went over 1.8 bonds and came back, at under two thirds of the threshold, the kicks 9.5% on either side are tried too.", "limits": "The nuclei are classical and start at rest, with no thermal or zero-point motion, which would blur the threshold. The electrons stay in their lowest state without spin, so excited states and doping play no part. The cell as a whole is neutral, though a vacancy and an interstitial in it can take opposite charges. Damage counts as lasting if it's still there at the end, however small the barrier to its healing, so much of it may not survive at room temperature. A stronger kick doesn't always leave more damage, and a narrow window of damage can be missed between the kicks that were tried, or below them.", "tests_of_the_method": "The cell's size, the friction and the rules for ending a trajectory were tested without DFT, on 180 thresholds in eight classical models of Si, diamond, SiC, GaN, CdTe, quartz and MgO, against longer runs in cells of about 4,000 atoms with no friction, and with the damage relaxed in both. Of the thresholds for any damage, 60% were the same and 86% within 20%, but 8% differed by over a factor of 1.5, and those for a vacancy and an interstitial did about as well. In the same models a search in steps of 9.5% found a lower window of damage in a tenth of the cases, a median 30% lower. The PAW files' errors at short range are from two free atoms' energy in r²SCAN, in VASP at 400 eV, less that with all electrons, in PySCF. Of 24 relaxed vacancy–interstitial pairs that were drawn at random (in Al2O3, AlN, GaAs, Ge, MgO, Si3N4, SiC, SiGe, SiO2), and run for 0.5 ps at about 250 K, 24 lasted. ", "lab_check": "In tetrahedral semiconductors this method passed its check against measurements. It sets r²SCAN's least threshold for a vacancy and an interstitial, over 10 to 16 directions, against one study's least threshold for each atom, as measured by irradiation with electrons: Si in Si, 10.4 against 12.9 eV (−19%, Loferski and Rappaport, Phys. Rev. 111, 432 (1958)); Ge in Ge, 9.52 against 14.5 eV (−34%, Loferski and Rappaport, Phys. Rev. 111, 432 (1958)); C in diamond, 31.1 against 35 eV (−11%, Phys. Rev. B 14, 3690 (1976)); C in SiC (3C), 18 against 21 eV (−14%, Limoge, C. R. Physique 9, 370 (2008)); As in GaAs, 10.4 against 10 eV (+4%, Barry et al., IEEE Trans. Nucl. Sci. 37, 1726 (1990)); P in InP, 10.4 against 8 eV (+30%, Massarani and Bourgoin, Phys. Rev. B 34, 2470 (1986)); Ga in GaN, 23.7 against 19 eV (+25%, IEEE Trans. Nucl. Sci. (2002)). The median error is 19%, against a pass mark of 25%. Of the 13 pairs whose measured values differ by a factor of 1.5 or more, 11 are in the right order, against a mark of 80%, and the error in their log ratios is 32% of those ratios' size, against a mark of 50%. Our rule for an empty site was changed after InP's first results had been seen. That is 7 of the 14 atoms that were planned, and the rest were left out for their cost and their little use in chips. Indium in InP wasn't among them, as its two measurements disagree (3 to 4 eV, and 6.7), but our 10.4 eV is at least 55% over both, and with 6.7 the pairs' order would just miss its mark. Our damage may be among any element and has to last only a picosecond or less, whereas a measurement is put down to one element, and sees only defects that last far longer.", "crystal_in_r²SCAN": {"name": "AlAs (zinc blende structure)", "axes_in_which_directions_are_indexed_Å": {"a": [5.676, 0.0, 0.0], "b": [0.0, 5.676, 0.0], "c": [0.0, 0.0, 5.676]}, "volume_per_atom_Å³": 22.86, "masses_Da": {"Al": 26.98, "As": 74.92}, "shortest_distance_between_the_supercell's_images_Å": 16.5, "the_struck_atom's_bonds_Å": {"Al": [2.46, 2.46, 2.46, 2.46]}, "the_struck_atom's_Bader_charge": -1.98, "mean_Bader_charges": {"Al": 1.98, "As": -1.98}}, "direction": {"name": "random direction 4, along [1 0.08 0.09], 55° from pointing at a bonded neighbour", "unit_vector": [0.992, 0.084, 0.091], "atoms_near_its_line": [{"element": "Al", "ahead_Å": 1.4, "aside_Å": 2.02}, {"element": "Al", "ahead_Å": 1.42, "aside_Å": 2.01}, {"element": "Al", "ahead_Å": 4.47, "aside_Å": 1.47}]}, "threshold_displacement_energy_in_r²SCAN": {"for_any_lasting_damage": {"eV": 13.7, "between_eV": [13.1, 14.3]}, "for_a_vacancy_and_an_interstitial": {"eV": 13.7, "between_eV": [13.1, 14.3]}, "about": "Each is the middle of the two kicks that it lies between. The second needs an empty site: one that is left over when as many sites as possible are each given an atom of their own, within 0.8 of their shortest bond, or 0.65 for an atom of another element that has a nearer site. The second is usually sought up to three times the first, or 153 eV. The first also counts switched bonds and swapped atoms, if they cost over 0.5 eV. Either counts damage among any of the crystal's elements, and not only the struck one."}, "kicks_tried_in_r²SCAN": [{"kick_eV": 6.91, "outcome": "no damage: the crystal healed", "farthest_move_of_the_struck_atom_Å": 1.67, "most_kinetic_energy_of_another_atom_eV": 0.8, "fs": 189, "steps": 44, "drift_in_energy_as_percent_of_the_kick": 0.4}, {"kick_eV": 8.29, "outcome": "no damage: the crystal healed", "farthest_move_of_the_struck_atom_Å": 1.96, "most_kinetic_energy_of_another_atom_eV": 1.6, "fs": 213, "steps": 51, "drift_in_energy_as_percent_of_the_kick": 0.1}, {"kick_eV": 9.95, "outcome": "no damage: the crystal healed", "farthest_move_of_the_struck_atom_Å": 2.47, "most_kinetic_energy_of_another_atom_eV": 1.1, "fs": 349, "steps": 81, "drift_in_energy_as_percent_of_the_kick": 0.2}, {"kick_eV": 11.9, "outcome": "no damage: the crystal healed", "farthest_move_of_the_struck_atom_Å": 3.02, "most_kinetic_energy_of_another_atom_eV": 0.9, "fs": 337, "steps": 82, "drift_in_energy_as_percent_of_the_kick": 0.5}, {"kick_eV": 13.1, "outcome": "no damage: the crystal healed", "farthest_move_of_the_struck_atom_Å": 3.29, "most_kinetic_energy_of_another_atom_eV": 0.9, "fs": 342, "steps": 85, "drift_in_energy_as_percent_of_the_kick": -0.3}, {"kick_eV": 14.3, "outcome": "damage (empty sites: 1 As; atoms between sites or sharing one: 2 As)", "farthest_move_of_the_struck_atom_Å": 4.15, "most_kinetic_energy_of_another_atom_eV": 0.7, "stored_energy_eV": 7.83, "fs": 438, "steps": 103, "drift_in_energy_as_percent_of_the_kick": 0.3}], "course_of_the_weakest_damaging_kick_in_r²SCAN": {"kick_eV": 14.3, "columns": ["fs", "the struck atom's distance from its site, Å", "its kinetic energy, eV", "the cell's potential energy, eV"], "rows": [[6.74, 0.41, 13.44, 0.85], [8.65, 0.52, 12.95, 1.31], [12.59, 0.74, 11.78, 2.35], [18.9, 1.07, 9.92, 3.72], [28.21, 1.51, 7.8, 5.16], [41.62, 2.07, 5.65, 7.47], [60.81, 2.73, 3.6, 9.26], [92.33, 3.37, 0.79, 11.29], [136.15, 3.65, 0.3, 11.6], [204.33, 3.78, 0.1, 11.03], [301.72, 3.87, 0.13, 10.86]], "highest_potential_energy": {"eV": 11.63, "as_percent_of_the_kick": 81, "fs": 165.4, "the_struck_atom's_distance_from_its_site_Å": 3.68}, "most_kinetic_energy_of_another_atom": {"element": "As", "eV": 0.68, "fs": 238.4}, "closest_approaches_Å": {"Al–Al": 2.61, "Al–As": 2.08, "As–As": 2.15}, "error_of_the_PAW_files_for_two_free_atoms_that_close_as_percent_of_the_kick": {"As–As": -0.1}}, "what_it_leaves_in_r²SCAN": {"kick_eV": 14.3, "the_struck_atom_ends": "sharing a site of As with an atom of As, 4.9 Å from its start", "empty_sites": [{"element": "As", "from_the_struck_atom's_site_Å": 0.0}], "atoms_out_of_place": 2, "those_atoms": [{"atom": "the struck As (number 1)", "moved_Å": 4.92, "nearest_site": "As", "from_that_site_Å": 1.27, "from_the_nearest_empty_site_or_its_periodic_image_Å": 4.92, "shares_that_site_with_number": 27, "neighbours_Å": [["Al", 2.32], ["As", 2.44], ["Al", 2.51], ["Al", 2.52]]}, {"atom": "another As (number 27)", "moved_Å": 1.28, "nearest_site": "As", "from_that_site_Å": 1.28, "from_the_nearest_empty_site_or_its_periodic_image_Å": 6.62, "shares_that_site_with_number": 1, "neighbours_Å": [["Al", 2.32], ["As", 2.44], ["Al", 2.5], ["Al", 2.52]]}], "atoms_that_took_a_like_atom's_site": 0, "stored_energy_eV": 7.83, "stored_as_percent_of_the_kick": 55}, "energies_by_method": {"about": "Single points in VASP, without spin, on the r²SCAN structures from the kick of 14.3 eV, each less the perfect cell's energy in the same method. They show how far the methods agree on the energies behind the threshold, and aren't thresholds themselves.", "potential_energy_of_its_highest_frame": {"r²SCAN": {"eV": 11.63}, "PBEsol": {"eV": 10.15, "percent_over_r²SCAN": -12.7}, "RPBE": {"eV": 10.68, "percent_over_r²SCAN": -8.1}, "HSE06": {"eV": 11.54, "percent_over_r²SCAN": -0.7}, "with_other_settings": {"r²SCAN on four k-points": {"eV": 11.57, "percent_over_r²SCAN": -0.5}}, "the_methods_agree_on_its_sign": true}, "energy_stored_in_the_relaxed_damage": {"r²SCAN": {"eV": 7.83}, "PBEsol": {"eV": 6.72, "percent_over_r²SCAN": -14.2}, "RPBE": {"eV": 7.19, "percent_over_r²SCAN": -8.2}, "HSE06": {"eV": 7.72, "percent_over_r²SCAN": -1.4}, "with_other_settings": {"r²SCAN on four k-points": {"eV": 7.75, "percent_over_r²SCAN": -1.0}}, "the_methods_agree_on_its_sign": true}, "spin": "In r²SCAN, a start from parallel moments on the atoms around the damage finds no lower state with spin."}, "projectiles_from_r²SCAN's_threshold_for_any_damage": {"about": "The least energy with which each could hand a free atom of this element 13.7 eV, in one head-on collision. These aren't a real ion's thresholds: it loses energy on its way in and pushes on several atoms at once, but in a compound can hand on more by way of another element's atom.", "ions_eV": {"H": 261.0, "He": 71.1, "B": 31.1, "F": 21.2, "Ar": 15.1, "As": 13.7, "Xe": 14.8}, "electron_keV": 349.0}, "structures": {"about": "Lengths are in Å, positions are Cartesian, and atoms are counted from 0.", "primitive_cell": {"symbols": ["Al", "As"], "cell": [[0.0, 2.8381, 2.8381], [2.8381, 0.0, 2.8381], [2.8381, 2.8381, 0.0]], "positions": [[0.0, 0.0, 0.0], [1.4191, 1.4191, 1.4191]]}, "struck_atom_of_the_primitive_cell": 1, "supercell_in_primitive_vectors": [[-5, 2, 2], [-2, 5, -1], [2, 1, -5]], "struck_atom_of_the_supercell": {"number": 1, "starts_at": [15.61, -9.933, -1.419]}, "supercell_after_the_kick_of_14.3_eV": {"symbols": ["Al", "As", "Al", "As", "Al", "As", "Al", "As", "Al", "As", "Al", "As", "Al", "As", "Al", "As", "Al", "As", "Al", "As", "Al", "As", "Al", "As", "Al", "As", "Al", "As", "Al", "As", "Al", "As", "Al", "As", "Al", "As", "Al", "As", "Al", "As", "Al", "As", "Al", "As", "Al", "As", "Al", "As", "Al", "As", "Al", "As", "Al", "As", "Al", "As", "Al", "As", "Al", "As", "Al", "As", "Al", "As", "Al", "As", "Al", "As", "Al", "As", "Al", "As", "Al", "As", "Al", "As", "Al", "As", "Al", "As", "Al", "As", "Al", "As", "Al", "As", "Al", "As", "Al", "As", "Al", "As", "Al", "As", "Al", "As", "Al", "As", "Al", "As", "Al", "As", "Al", "As", "Al", "As", "Al", "As", "Al", "As", "Al", "As", "Al", "As", "Al", "As", "Al", "As", "Al", "As", "Al", "As", "Al", "As", "Al", "As", "Al", "As", "Al", "As", "Al", "As", "Al", "As", "Al", "As", "Al", "As", "Al", "As", "Al", "As", "Al", "As"], "cell": [[11.3525, -8.5144, -8.5144], [11.3525, -8.5144, 8.5144], [-11.3525, -8.5144, 8.5144]], "positions": [[14.28, -11.23, -2.79], [20.44, -10.8, -1.04], [14.21, -14.19, -0.01], [15.62, -12.75, 1.41], [14.24, -17.02, 2.78], [15.63, -15.59, 4.23], [17.07, -14.18, 2.83], [18.45, -12.76, 4.27], [14.18, -19.86, 5.67], [15.59, -18.44, 7.1], [8.51, -8.52, -5.67], [9.92, -7.13, -4.22], [8.5, -11.34, -2.82], [9.93, -9.94, -1.41], [11.35, -8.53, -2.83], [12.81, -7.13, -1.44], [8.51, -14.18, -0.01], [9.93, -12.74, 1.39], [11.36, -11.34, -0.01], [12.83, -9.93, 1.37], [8.49, -17.03, 2.82], [9.93, -15.57, 4.17], [11.36, -14.15, 2.79], [12.78, -12.75, 4.23], [14.2, -11.33, 2.84], [15.58, -9.92, 4.3], [8.3, -20.09, 5.43], [10.81, -17.59, 7.47], [11.59, -16.8, 5.44], [12.93, -15.45, 7.05], [14.3, -14.07, 5.64], [15.67, -12.7, 7.11], [8.53, -22.66, 8.52], [9.98, -21.32, 10.01], [5.66, -8.52, -2.84], [7.07, -7.11, -1.42], [2.8, -14.16, 0.01], [4.25, -12.79, 1.45], [5.65, -11.36, 0.01], [7.08, -9.94, 1.42], [8.49, -8.53, -0.01], [9.94, -7.13, 1.38], [2.84, -17.01, 2.82], [4.26, -15.65, 4.29], [5.69, -14.21, 2.85], [7.11, -12.79, 4.26], [8.51, -11.35, 2.83], [9.95, -9.93, 4.23], [11.38, -8.51, 2.81], [12.76, -7.09, 4.25], [5.58, -17.13, 5.75], [7.09, -15.71, 7.09], [8.5, -14.24, 5.67], [9.92, -12.81, 7.09], [11.33, -11.37, 5.67], [12.72, -9.93, 7.1], [5.83, -19.94, 8.6], [7.07, -18.38, 10.01], [8.59, -17.08, 8.5], [9.9, -15.57, 10.01], [-0.03, -11.3, 0.01], [1.47, -9.97, 1.5], [2.8, -8.51, 0.01], [4.24, -7.09, 1.44], [5.66, -5.68, 0.0], [7.09, -4.27, 1.4], [0.0, -14.22, 2.91], [1.43, -12.79, 4.29], [2.87, -11.36, 2.91], [4.29, -9.94, 4.3], [5.66, -8.52, 2.83], [7.09, -7.11, 4.23], [2.86, -14.19, 5.68], [4.3, -12.79, 7.11], [5.72, -11.36, 5.7], [7.15, -9.94, 7.1], [8.53, -8.5, 5.66], [9.93, -7.07, 7.09], [2.91, -17.07, 8.43], [4.28, -15.65, 9.9], [5.73, -14.22, 8.52], [7.11, -12.78, 9.95], [8.54, -11.37, 8.53], [9.95, -9.94, 9.96], [5.64, -17.02, 11.43], [7.09, -15.58, 12.81], [-0.01, -5.72, 0.0], [1.4, -4.26, 1.41], [2.81, -2.83, -0.01], [4.23, -1.41, 1.38], [-2.83, -11.36, 2.85], [-1.42, -9.92, 4.26], [0.01, -8.51, 2.84], [1.42, -7.09, 4.27], [2.81, -5.65, 2.85], [4.25, -4.22, 4.27], [-2.86, -14.21, 5.68], [-1.42, -12.8, 7.1], [-0.02, -11.37, 5.68], [1.39, -9.97, 7.1], [2.8, -8.56, 5.68], [4.2, -7.17, 7.11], [5.55, -5.8, 5.63], [6.94, -4.41, 7.02], [0.02, -14.22, 8.51], [1.43, -12.78, 9.91], [2.86, -11.36, 8.5], [4.3, -9.94, 9.9], [5.71, -8.52, 8.5], [7.12, -7.09, 9.92], [2.83, -14.21, 11.33], [4.24, -12.78, 12.75], [5.68, -11.37, 11.35], [7.08, -9.94, 12.77], [2.8, -17.02, 14.22], [4.22, -15.59, 15.62], [-0.02, 0.02, 0.01], [1.4, 1.43, 1.43], [-2.82, -5.64, 2.9], [-1.4, -4.22, 4.3], [0.03, -2.84, 2.86], [1.46, -1.39, 4.28], [-5.63, -11.3, 5.68], [-4.22, -9.89, 7.1], [-2.81, -8.48, 5.68], [-1.38, -7.05, 7.1], [0.05, -5.63, 5.68], [1.5, -4.18, 7.1], [-2.84, -11.36, 8.5], [-1.43, -9.93, 9.92], [0.01, -8.5, 8.51], [1.43, -7.08, 9.92], [-2.84, -14.23, 11.3], [-1.4, -12.82, 12.67], [0.01, -11.35, 11.3], [1.48, -9.94, 12.67], [-0.01, -14.17, 14.19], [1.39, -12.73, 15.6], [-5.7, -5.67, 5.69], [-4.28, -4.25, 7.1], [-5.69, -8.5, 8.5], [-4.26, -7.09, 9.92], [-5.72, -11.36, 11.29], [-4.36, -9.94, 12.72]]}}, "run_times": ["r²SCAN relaxation of the crystal's own cell in VASP (2 atoms): 82 s on 16 vCPUs (AMD EPYC).", "r²SCAN relaxation in VASP (144 atoms): 233 s on 32 vCPUs (Intel Xeon).", "a leg of a r²SCAN trajectory in VASP, 7 runs (144 atoms): 396 to 3,663 s each on 32 vCPUs (AMD EPYC).", "r²SCAN relaxation after a trajectory, in VASP (144 atoms): 855 s on 32 vCPUs (AMD EPYC).", "single points in VASP (r²SCAN, PBEsol, RPBE), 3 runs (144 atoms): 139 to 161 s each on 32 vCPUs (AMD EPYC).", "single point in VASP (r²SCAN), 4 runs (144 atoms): 188 to 321 s each on 32 vCPUs (AMD EPYC, Intel Xeon).", "single points in VASP (r²SCAN, HSE06), 3 runs (144 atoms): 1,088 to 1,701 s each on 32 vCPUs (AMD EPYC).", "r²SCAN single point in VASP, with Bader's charges by critic2 (144 atoms): 220 s on 32 vCPUs (AMD EPYC)."]}